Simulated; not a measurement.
{"formula": "NaAu3HfTe4", "space_group": "P-43m", "property": "band gap", "method": {"name": "HSE06, without phonons or spin–orbit coupling, but for the values that name the coupling", "program": "dft", "known_error": "In our tests on 150 semiconductors to which it gave 1 to 4 eV, HSE06 missed the measured gap by 0.3 eV on average, and was up to about 1 eV too narrow in ionic ones."}, "notes": ["The change that spin–orbit coupling makes to the gap is from HSE06 made self-consistent with it.", "In our tests on 16 gaps under 4 eV, HSE06 with the coupling was 0.2 eV narrower than measured on average, and it can be 1 eV narrower in an ionic crystal."], "values": {"band_gap_eV": 1.41, "gap_type": "indirect", "valence_top_at": "R", "conduction_bottom_at": "Γ", "least_direct_gap_eV": 1.66, "least_direct_gap_at": "Γ", "band_gap_with_spin_orbit_eV": 1.32, "least_direct_gap_with_spin_orbit_eV": 1.59}, "structure": {"cell": {"a": 6.491}, "sites": [["Na", "1a", 0, 0, 0], ["Au", "3c", 0, 0.5, 0.5], ["Hf", "1b", 0.5, 0.5, 0.5], ["Te", "4e", 0.2577, 0.2577, 0.2577]], "relaxed_in": "r²SCAN+rVV10", "starting_structure": "a calculated one from the Open Quantum Materials Database"}, "ground_state": {"method": "r²SCAN+rVV10", "program": "dft", "energy_above_hull_meV_per_atom": 103, "band_gap_eV": 0.88, "band_gap_with_spin_orbit_eV": 0.82, "magnetic_order": "none"}, "run_times": {"this_property": ["HSE06 single point with band energies, 2 runs (9 atoms, bands at 1 k-point): 21 s (3×3×3 k-mesh) and 26 s (54 k-points) on 16 vCPUs (Intel Xeon).", "HSE06+SOC single point with band energies (9 atoms, 3×3×3 k-mesh, bands at 1 k-point): 79 s on 32 vCPUs (Intel Xeon).", "Together these used 55 vCPU-minutes."]}}